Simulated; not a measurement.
{"material": "amorphous Ti₉₁Bi₉ oxide", "nominal_atomic_percent": {"Bi": 3.05, "O": 66.16, "Ti": 30.8}, "how_its_cells_were_made": "The learned potential PET-MAD-S 1.6 cooled 6 melts of about 100 atoms (starting temperature 2700 to 3300 K) at 60 to 72 K/ps, with its pressure corrected to DFT's, to 45% of their starting temperature, and then to 300 K in a few ps. VASP, in r²SCAN+rVV10 without spin, then relaxed each glass's atoms and volume at 0 K. Springs kept the hot anions from pairing. So fast a quench leaves more disorder than a real glass has, and the composition may really crystallise or unmix.", "cell": "Number 6 of 6. One cell's values scatter about the glass's.", "atoms_in_the_cell": {"Bi": 2, "O": 65, "Ti": 31}, "structure": {"method": "A learned potential's quench, last relaxed in r²SCAN+rVV10 by our DFT code.", "cubic_cell_side_angstrom": 10.405, "positions_angstrom": {"Bi": [[1.75, 9.71, 0.93], [4.39, 1.2, 7.92]], "O": [[2.22, 1.25, 5.0], [7.3, 0.81, 4.09], [8.85, 0.26, 7.93], [0.54, 5.19, 6.79], [6.65, 3.35, 4.96], [7.27, 3.16, 2.11], [5.62, 0.88, 1.13], [1.33, 7.39, 6.35], [9.39, 7.42, 5.45], [4.69, 9.04, 10.38], [8.56, 6.56, 0.93], [1.22, 6.29, 4.02], [2.29, 2.72, 2.72], [0.31, 8.02, 2.53], [5.73, 5.98, 2.24], [10.26, 1.93, 6.18], [2.14, 2.31, 7.75], [9.81, 9.87, 4.39], [6.19, 10.26, 8.83], [9.67, 3.02, 0.76], [0.12, 4.99, 1.99], [4.17, 9.05, 7.41], [3.39, 4.05, 9.28], [5.85, 6.02, 5.05], [7.51, 8.32, 9.37], [4.56, 8.03, 2.94], [0.13, 1.13, 2.09], [0.41, 3.74, 8.85], [0.41, 1.17, 9.65], [1.92, 9.4, 9.15], [7.11, 4.39, 10.06], [1.05, 9.94, 6.95], [2.65, 7.8, 1.21], [1.75, 3.83, 5.38], [8.03, 5.62, 3.66], [7.79, 1.48, 10.16], [1.67, 3.89, 0.58], [4.74, 3.3, 1.17], [0.67, 6.46, 0.12], [4.63, 2.03, 3.54], [9.14, 5.8, 8.94], [10.04, 8.07, 8.25], [3.35, 10.32, 2.54], [6.87, 8.35, 6.35], [4.42, 6.0, 0.01], [9.85, 9.4, 10.35], [8.16, 10.24, 1.63], [1.82, 9.23, 4.52], [3.59, 5.21, 6.71], [8.2, 3.12, 7.83], [8.09, 5.84, 6.72], [2.92, 1.43, 0.22], [7.59, 8.15, 3.66], [9.64, 3.14, 3.7], [4.79, 10.2, 4.93], [6.33, 1.15, 6.73], [4.38, 2.58, 5.99], [5.76, 2.35, 9.08], [3.92, 4.55, 4.36], [5.6, 6.86, 8.33], [2.82, 6.87, 8.49], [6.48, 8.23, 1.31], [3.04, 5.63, 2.24], [5.8, 4.53, 7.59], [3.47, 7.22, 4.91]], "Ti": [[4.47, 6.2, 3.7], [5.79, 1.39, 4.92], [3.64, 9.14, 4.08], [4.01, 1.48, 1.81], [5.24, 4.31, 5.86], [7.92, 3.77, 3.63], [5.98, 8.52, 7.91], [0.69, 0.45, 5.42], [4.58, 7.58, 1.05], [1.8, 2.62, 9.56], [1.29, 6.5, 1.98], [2.47, 8.43, 7.71], [9.46, 1.07, 0.64], [8.25, 9.88, 3.39], [7.47, 1.43, 8.21], [7.56, 4.7, 8.3], [7.36, 6.78, 2.25], [0.47, 7.98, 4.38], [0.79, 3.26, 6.94], [3.51, 4.54, 0.74], [9.87, 6.61, 7.11], [0.41, 3.07, 2.31], [6.43, 9.81, 0.3], [10.27, 4.84, 10.39], [9.06, 7.68, 9.91], [4.18, 5.62, 8.46], [2.13, 5.78, 5.64], [6.48, 2.85, 0.39], [7.49, 6.98, 5.32], [0.02, 10.01, 8.54], [3.03, 2.77, 4.41]]}}, "density": {"method": "The volume that VASP's r²SCAN+rVV10 gave after the learned potential's quench.", "known_error": "It was 4% from the measured density (root mean square) in 45 oxide glasses and dense films.", "g_per_cm3": 4.34}, "thermal_conductivity": {"method": "Calculated by the harmonic theory of Allen and Feldman, in r²SCAN+rVV10 without spin, by our plane-wave PAW DFT code. That relaxed the cell's atoms again at its volume, to 0.003 eV/Å, and found its force constants by perturbation theory, at 500 eV and Γ. They were interpolated to 4×4×4 wavevectors, with the long-ranged forces of the Born charges. A mode's diffusivity sums its couplings to the others by the heat flux, and we gave that sum's delta function a Gaussian's standard deviation of 1.2 meV, which is four spacings of the lower half of the modes. The modes have Bose–Einstein statistics, and the structure is frozen at every temperature. Anharmonicity, the long free paths of sound waves, any electrons' heat and a film's interfaces are left out.", "known_error": "It usually reads low, and it failed its check on films. For about 55 bulk oxide glasses at room temperature, it gave a median 0.8 of the measured value, and 0.65 to 1.1 for eight in ten. About a quarter of those were measured as diffusivities, which we multiplied by our own heat capacities. For 19 oxide and nitride films the median was 0.8 too, but that range was 0.5 to 1.6, and it predicted the changes between one laboratory's films no better than assuming none. In–Zn and In–Ga–Zn oxides read 0.45 to 0.75, and no oxide of Hf or Zr could be checked. Other temperatures are nearly unchecked, and the cold values can be much lower still, as Si₃N₄'s was at 100 K.", "at_300_k_w_per_m_k": 1.15, "along_x_y_and_z_at_300_k_w_per_m_k": [1.12, 1.14, 1.18], "by_temperature_w_per_m_k": {"100 K": 0.494, "150 K": 0.744, "200 K": 0.926, "250 K": 1.06, "300 K": 1.15, "400 K": 1.26, "500 K": 1.33, "600 K": 1.37}}, "dielectric_response": {"method": "Perturbation theory in r²SCAN+rVV10 by our DFT code, on a shifted 2×2×2 mesh, with the ions' part from the harmonic modes at Γ. One soft mode can dominate that part in a cell.", "known_error": "These weren't themselves checked against measurements. In 356 oxide cells both constants were a median 2% above those of a method in VASP, whose static constant erred by about 25% against measured oxides. That one was 1.6 to 1.8 times too high for five of nine films with much La or Zr, and only 0.4 to 0.6 of the four highest measured constants, those of Nb₂O₅, SrTa₂O₆, LaLuO₃ and a bismuth borate.", "electronic_dielectric_constant": 5.67, "static_dielectric_constant": 30.9, "mean_born_charges_e": {"Bi": 4.8, "O": -2.69, "Ti": 5.34}}, "run_times": ["r²SCAN+rVV10 relaxation, perturbation theory with a field and Allen–Feldman sums in our DFT code (98 atoms): 523 s on 16 vCPUs (AMD EPYC)."]}